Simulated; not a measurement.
{"formula": "IrSn2", "space_group": "Fm-3m", "property": "relaxed structure and ground state", "method": {"name": "optB88-vdW", "program": "VASP 6.6.1", "in_general": "The crystal is relaxed with density functional theory in VASP, a plane-wave PAW code, using optB88-vdW, a nonlocal van der Waals functional, with spin. DFT starts from a learned potential's guess (PET-MAD or PET-OMat) where that lies near the starting structure, and from the starting structure too where the guess goes far. A few collinear magnetic orders are tried wherever a moment survives, and the relaxation keeps the starting symmetry unless such an order lowers it. All this is at 0 K, for perfectly ordered crystals, without zero-point energy, spin–orbit coupling or a Hubbard U. VASP gives the energies, forces and stresses, and our own optimiser moves the atoms and the cell, with the stress corrected for the finite cutoff."}, "structure": {"cell": {"a": 6.442}, "sites": [["Ir", "4a", 0, 0, 0], ["Sn", "8c", 0.25, 0.25, 0.25]], "relaxed_in": "optB88-vdW", "starting_structure": "a measured one from the Crystallography Open Database", "before_relaxation": {"space_group": "Fm-3m", "cell": {"a": 6.338}, "sites": [["Ir", "4a", 0, 0, 0], ["Sn", "8c", 0.25, 0.25, 0.25]]}}, "values": {"volume_Å3_per_atom": 22.28, "density_g_per_cm3": 10.67, "formation_energy_eV_per_atom": -0.253, "band_gap_eV": 0.0, "magnetic_order": "none"}, "measured": ["Measured at an unlisted temperature: a = 6.338 Å (Wyckoff, Crystal Structures, volume 1, 1963; COD 9009019). The relaxed volume is 5.0% larger."], "notes_on_the_results": {"notes": ["Relaxed IrSn₂: space group Fm-3m, 3 atoms in the primitive cell, 22.28 Å³ per atom, 10.67 g/cm³", "Neighbours: Ir has 8 Sn at 2.79 Å [cube]. Sn has 4 Ir at 2.79 Å and 6 Sn at 3.22 Å.", "Formation energy: −0.253 eV per atom, from fcc Ir (space group Fm-3m) and grey Sn (space group Fd-3m).", "Magnetism: no moments. No lower state came from starting with parallel spins.", "Band gap (optB88-vdW): none, so it is a metal. The density of states at the Fermi level, averaged over about 0.1 eV, is 0.49 per eV per atom."]}, "run_times": {"this_calculation": ["VASP, optB88-vdW single point, 3 runs (3 atoms, light settings): from 13 s (7×7×7 k-mesh) to 29 s (7×7×7 k-mesh, spin-polarised) on 16 vCPUs, summing to 57 s.", "The learned potential PET-OMat, finite-difference Hessian to precondition DFT's relaxation, 2 runs (3 atoms): 8 s each on 4 vCPUs (Intel Xeon).", "VASP, optB88-vdW relaxation, 2 runs (3 atoms, 3 steps): 90 s (7×7×7 k-mesh) and 92 s (12×12×12 k-mesh) on 16 vCPUs.", "VASP, optB88-vdW single point with band energies (3 atoms, 9×9×9 k-mesh, bands at 72 k-points): 50 s on 16 vCPUs (AMD EPYC).", "Together these used 78 vCPU-minutes."]}}